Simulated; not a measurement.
{"film": "NiAl", "face": "NiAl(110)", "precursor": "NiCp(NO)", "co_reactants": ["AlH3(N(CH3)3)"], "abbreviations": {"CpH": "cyclopentadiene, C5H6", "Cp": "cyclopentadienyl, C5H5"}, "about": "A calculated cycle of thermal atomic layer deposition (ALD), in growth on one face of the film itself, so it says nothing of nucleation on another material. Its values are calculated, and use a measurement only where they say so. The precursor and the process may never have been tried, and volatility wasn't calculated. * marks an adsorbed species, (g) a gas and (s) a solid. Formulas show which atoms are joined, and no multiple bonds.", "caveat": "In rev-vdW-DF2's tests of this slab with Cl, CO and an adatom, a finer k-mesh than the energies' moved an energy of adsorption by up to 0.02 eV (1.2%), a wider cell (where the site was the same) by 0.01 eV (1.1%), and more held layers by 0.04 eV (2.9%), where the percentages are of those energies' mean size.", "series": ["Thermal ALD on NiAl(110) with AlH3(N(CH3)3), in which the metal's precursor changes", "Thermal ALD on NiAl(110) from NiCp(NO), in which the co-reactant changes", "Thermal ALD from NiCp(NO) and AlH3(N(CH3)3), in which the film or its face changes"], "conditions": "NiCp(NO) at 10 Pa for 2 s, then AlH3(N(CH3)3) at 100 Pa for 10 s, each followed by 5 s in vacuum.", "method": {"slab": "The slab was cut from the crystal at rev-vdW-DF2's lattice (a = 2.881 Å), and is 6.2 Å thick, with its lowest 50% of atoms held and Al and Ni outermost. In rev-vdW-DF2 it had the lowest surface energy of 8 endings of 5 low-index faces that aren't polar, each in its smallest cell, at chemical potentials midway between those of the film's equilibria with its two neighbouring solids.", "dft": "Plane-wave PAW DFT in our DFT code. Each adsorbed fragment and each step was calculated alone on a slab about 11 to 14 Å wide. Learned potentials proposed poses and paths, and rev-vdW-DF2 gave the structures and the adsorbates' harmonic vibrations. r²SCAN+rVV10, optB88-vdW and RPBE are single points on those. optB88-vdW is close kin to rev-vdW-DF2, so their agreement shows little. RPBE has no dispersion, and can leave a molecule unbound on those structures, which acts as a false barrier to its landing, so its kinetics means little for bulky precursors.", "network": "The steps were listed by rule: the loss of each ligand, the scissions of small fragments, chosen transfers of H and of ligands, and the ways to volatile products. A step outside that list may be faster. A metal complex or silane that any of our cycles doses is taken only in the pose in which it lands, even where a step makes it on the face. Some have a form that is lower by 0.2 to about 2 eV, so such a step can be far too slow. A larger ligand breaks down only by the one or two routes that a rough search with the learned potential PET-MAD found easiest, and takes H in one order. That choice matters: for one Ru precursor, adding other cycles' carbon fragments cut the growth 7 to 600 times, and the precursor's own deposition thousands of times. The co-reactant by itself runs on all this cycle's steps, which depend on the precursor's ligands, so its own deposit, and whether growth counts as self-limited, can differ greatly between cycles on one face.", "rates": "Harmonic transition-state theory, on the adsorbates' own modes less a saddle's lowest, with those under 50 cm⁻¹ raised to that, and ideal gases with their full entropy. There's no tunnelling, and equivalent paths count once. Diffusion and a molecule's landing in its adsorbed state are assumed to have no barrier. An atom joins or leaves a solid, with no barrier, as a bare adatom. On a flat face a lone one usually lies well above the solid, so the last ligand may leave more easily at a real step or island. A metal atom can also do so with one of the face's O, as at a kink, and in a further run with one halogen. Either can give etching, which may or may not be real. Where DFT's layers of a compound film's own elements, or of Al or Zn, gather into islands, atoms also pass straight between those and the solids, which can speed etching as well as growth, though a step's values are a lone adatom's. Other atoms first have to leave theirs.", "simulation": "Our own mean-field rate equations, with 15 sites a nm² and nothing fitted to measurements, ran from the clean face for up to 100 cycles. Residues can go on building up for thousands, so even a growth that isn't marked as still changing may later fall, or stop. By-products never return, one with a metal, Si or B but no C or H leaves no faster than its vapour pressure in that functional allows (where it isn't also a reactant, and the calculated solids and 100 Pa of O2 can make it up; RPBE's is often many powers of ten above the others', and can give false etching), and the face keeps its structure. In a cycle, residues stay on top and block the face, and a solid that their chemical potentials favour is only noted. The precursor was also run by itself, on the steps that all its cycles on this face share, and once more with its metal's carbides, nitrides, oxides and phosphides free to grow and one atomic layer of the film within reach. Any carbon of its own can also become graphite, with no barrier, in a third such run, and in no other. In those three its own O, and its N except on a nitride, are crowded as its other fragments are. No other solid has a surface of its own, so the model can miss the growth of an oxide that ends a real window. The cycles ended sooner only where they repeated exactly, or were very slow to integrate. Any others are marked as still changing if their deposit varied by over 5% plus 0.005 atoms a nm² in the last 30, unless they swing. A swing's mean can depend on the time steps. The metal and each calculated compound of the film's two elements can grow, with no barrier to nucleation or to mixing, though a bare metal atom reaches a compound only through its pure solid, and one atomic layer of the earlier film can react in each cycle, or in the whole of a reactant's run by itself. Many windows rest on that depth. Bare foreign adatoms that are under 1e-20 a site name no solid, unless the face also holds islands of them, or bare carbon chains.", "crowding": "A fragment's binding weakens as in DFT's layers of it, or of one with the same two or more atoms other than H, and steeply beyond the densest, which a small cell can make too sharp for a large ligand. Any other, and NH3, is raised by the layer's spreading pressure times its van der Waals footprint, and if it's volatile by at most its binding. Any attraction in DFT's layers is left out, unless single atoms gather into islands. A gas with a calculated vapour pressure counts as volatile above 1e-4 Pa, a sharp switch that can itself start or stop the growth. Only this cycle's own layers lend their curves, so another cycle on this face may crowd the same fragment differently. A molecule that may lie on top of the layer takes almost no room, so one that evaporates slowly can pile up past a layer. A metal complex's saddle is raised as its reactants are, and any other by the mean of its two sides. There are no hydrogen bonds between unlike species, so NH3 and H2O are hindered too much. In 5678 of our rev-vdW-DF2 calculations of a fragment or a saddle in a layer of another, made after this rule was chosen, the mean rise was 0.52 eV, and 0.80 eV by this rule, whose mean error was 0.50 eV (77% of the rises' mean size). 40% of those layers were of O, CO, Cl or F, and 75% on pure metals. A full layer can jam, since a step's products need their whole size in it, which can give a false lack of growth. Growth can be very sensitive to those sizes: making one residue 7% smaller cut one cycle's a hundredfold, and giving fragments that differ only in H their own sizes, in place of one, moved some onsets by over 200 K, in several functionals alike. The model also assumes that H crowds only H, that bare metal atoms crowd only each other, that a co-reactant's own O, N, halogen, Si, B, Al or Zn species crowd only each other (but for O beside a halide or oxide precursor), and that all the rest crowd each other. In DFT's layers those groups do crowd each other. The assumption stands in for a real layer's defects and for reactions on top of it, so the groups' amounts can add up to more than a real face holds. One further run has a single group. Where a layer was calculated in two cells, and its lone fragment binds more strongly in the wider one than in the narrower, that gain is left out, as is any smaller repulsion. Once off its Al, the alane's amine is crowded with the precursor's residues, on its own layer's curve, but is raised by at most its binding."}, "checks_against_measurements": ["This model missed our pass mark against published processes (70% of each outcome right, and temperatures within 50 K, better than guessing their median and 75% in order). So did an earlier version, whose cases guided its changes. It ran at its own doses, on flat faces, and is fitted to no case, but wasn't built blind to any. Growth counted, self-limited or not, at any temperature that the paper tried, unless one foreign solid stayed favoured. The figures are rev-vdW-DF2's. Its new cases are too few for a pass. Of 6 processes that grew the metal, it grew it in 3, but all of those are just old cases with one more dose. In 6 that grew an oxide or a nitride, it grew no metal, but nothing else either. For 7 precursors, its temperatures of decomposition were a mean 219 K from the published ones (42% of the absolute temperature; +162 K with its sign), or 120 K (23%; +40 K) if their carbon can become graphite, against 85 K for guessing their median. Many of the published ones are only upper bounds, and one is disputed. On the old cases, which are no test of the changes, it grew the metal in 19 of the 24 that did (RPBE in 4, and rev-vdW-DF2 in 2 if every adsorbate crowds every other), and wrongly in 3 of the 11 that didn't. It was off by 78 K (16%; +58 K) in 18 lowest reported temperatures of growth, against 47 K for guessing, and by 267 K (50%; +255 K) in 8 of decomposition, or 126 K (24%; +37 K) with graphite, against 86 K. Temperatures outside 50 to 650 °C count as those ends, and without graphite 9 of the 15 precursors didn't decompose below 650 °C. Most of the processes that grew the metal burn the ligands of Ru, Rh or Ir, and none confirms the model's growth from a chloride, or of a silicide or an aluminide.", "Against the tabulated enthalpies of 26 whole reactions of 12 precursors (halides, carbonyls and RuO₄), for each molecule of precursor, the mean absolute error was 1.57 eV (47% of the mean size) in rev-vdW-DF2, 1.59 (47%) in r²SCAN+rVV10, 1.94 (57%) in optB88-vdW and 1.76 (52%) in RPBE. Every one was too far uphill in every method, so the methods' spread doesn't show this error. VASP repeated three of them in all but RPBE, and was a further 0.05 to 0.36 eV uphill (2% to 13% of the error). In rev-vdW-DF2, 93 differences between them of over 0.3 eV (5.1 on average) were 15% off, and 95% had the right sign. So rev-vdW-DF2 missed our pass mark (0.5 eV and 15%). For 3 that burn two precursors' ligands, the mean absolute error was 5.53 eV (8.9% of the mean size) in rev-vdW-DF2, 4.46 (7.1%) in r²SCAN+rVV10, 5.67 (9.1%) in optB88-vdW and 4.88 (7.8%) in RPBE. So rev-vdW-DF2 missed our pass mark (the same).", "Against 15 barriers of small molecules on Ru, Rh, Ir and NiAl, derived from measurements (three are those of functionals that match molecular beams, one of them RPBE), the mean absolute error was 0.41 eV (46% of the mean size) in rev-vdW-DF2, 0.50 (55%) in r²SCAN+rVV10, 0.35 (39%) in optB88-vdW and 0.16 (18%) in RPBE. On average rev-vdW-DF2 put the 7 from the gas 0.56 eV (77%) too low, the 5 splittings on the surface 0.29 eV (31%) too low and the 3 recombinations 0.28 eV (22%) too high. In rev-vdW-DF2, 29 differences between them of over 0.2 eV (0.87 on average) were 58% off, and 86% had the right sign. So rev-vdW-DF2 missed our pass mark (0.2 eV and 25%, with differences under 50% off and 85% right in sign). RPBE met it. Trends between faces are barely tested. No measured case had a halogen, a precursor or a large ligand, or was on Mo or a silicide.", "Against 9 binding energies of H, O and small molecules on Ru, Rh and Ir, derived from measurements, the mean absolute error was 0.33 eV (29% of the mean size) in rev-vdW-DF2, 0.49 (43%) in r²SCAN+rVV10, 0.33 (29%) in optB88-vdW and 0.29 (25%) in RPBE. In rev-vdW-DF2, all of them were too strong. RPBE's error is mostly that of NH₃ and two alkanes, which it binds too weakly or not at all. In rev-vdW-DF2, 7 differences between them of over 0.2 eV (0.61 on average) were 25% off, and 100% had the right sign. So rev-vdW-DF2 missed our pass mark (0.2 eV and 25%, with differences under 50% off and 85% right in sign). Trends between faces are barely tested. No measured case had a halogen, a precursor or a large ligand, or was on Mo or a compound."], "this_network": {"fragments": 104, "steps": {"with a saddle": 150, "with no saddle on their lowest proposed path": 4, "with an estimated top": 1, "dropped, since a fragment of theirs falls apart by itself": 1}, "layers": 21}, "how_steps_are_given": "Each functional's list is the reaction energy and the barrier (electronic, in eV), and log10 of the rate constant per second at 200, 300 and 400 °C. All are for the bare face, and count from reactants that lie apart, so crowding changes them. A rate is the constant times each reactant's coverage, and a landing's is for one site at its dose's pressure. The bonds and the prefactor are rev-vdW-DF2's, and the prefactor goes with the electronic barrier at 300 °C. The lists of fastest steps rank only scissions, chosen transfers and desorption, and not additions or most other reverse steps, which may be faster.", "cycle": {"simulation": "rev-vdW-DF2's at 325 °C", "outcome": "the cycles deposit an excess of the co-reactant's metal, off the film's composition, with solid Al2O3 favoured; the co-reactant by itself, from the clean face, goes on depositing its own metal", "its last cycle's balance for each Ni atom, to two figures, without traces but with side reactions, which an endless supply of gas can make huge": "3.9e+07 AlH3(N(CH3)3)(g) + NiCp(NO)(g) → 0.06 Ni2Al3(s) + 0.015 Ni3Al4(s) + 0.83 NiAl3(s) + 3.9e+07 Al(s) + 0.99 AlCp(g) + 3.9e+07 N(CH3)3(g) + 5.8e+07 H2(g) + NH3(g) + H2O(g)", "route": "One closed route along that cycle's net flows, for one unit of NiAl3. Others run beside it, so its net reaction needn't be the balance.", "net": {"reaction": "4 AlH3(N(CH3)3)(g) + NiCp(NO)(g) → NiAl3(s) + AlCp(g) + 4 N(CH3)3(g) + 7/2 H2(g) + NH3(g) + H2O(g)", "electronic energy, and free energy at 200, 300 and 400 °C with each gas at 1 bar, in eV": {"rev-vdW-DF2": [-4.06, -7.14, -7.82, -8.49], "r²SCAN+rVV10": [-4.14, -7.22, -7.9, -8.58], "optB88-vdW": [-3.36, -6.44, -7.12, -7.79], "RPBE": [-4.78, -7.86, -8.54, -9.22]}, "agreement": "The functionals agree on the sign at 300 °C, where they differ by up to 1.42 eV, or 18% of its mean size.", "by_other_methods": {"about": "Enthalpy at 298 K, partly from measurement. The gases and the solid's free atoms are in each method, in Gaussians, with rev-vdW-DF2's vibrations. The atoms condense by their elements' measured enthalpies of sublimation (CRC Handbook, 2000), and a compound forms from its elements in rev-vdW-DF2. It has no spin–orbit coupling, whose lowering of a heavy atom would put deposition further downhill. No rate or simulation uses it. Against the tabulated enthalpies of 12 reductions of gaseous halides and oxides by H₂, the mean absolute error was 0.46 eV (20% of the mean size) in ωB97M-V, 0.55 (23%) in ωB97M(2) and 0.35 (15%) in CCSD(T). So ωB97M-V missed our pass mark (0.5 eV and 15%). On the 26 reactions by which the slabs' methods were checked, the mean absolute error was 0.72 eV (21% of the mean size) in ωB97M-V, 0.85 (25%) in ωB97M(2) and 0.32 (9.4%) in CCSD(T). On the 3 that burn ligands, the mean absolute error was 1.68 eV (2.7% of the mean size) in ωB97M-V, 1.68 (2.7%) in ωB97M(2) and 0.32 (2.1%) in CCSD(T) (on the 1 that gave a value). No scored case had Rh or Ir. The double hybrid ωB97M(2) can break down on Ni and Co complexes: it gives 4.0 eV for Ni(CO)4 → Ni + 4 CO, over twice CCSD(T)'s 1.9. No scored case had Co.", "enthalpy_at_25_°C_eV": {"CCSD(T)": -3.59, "ωB97M-V": -4.99, "ωB97M(2)": -3.07}}}, "doses": [{"dose": "NiCp(NO)", "sum": "NiCp(NO)(g) → Ni(Cp)* + N* + O*", "steps": [{"step": "NiCp(NO)(g) → NiCp(NO)*", "rev-vdW-DF2": [-2.1, 0.0, 3.8, 3.8, 3.7], "r²SCAN+rVV10": [-2.5, 0.0, 3.8, 3.8, 3.7], "optB88-vdW": [-2.23, 0.0, 3.8, 3.8, 3.7], "RPBE": [-0.57, 0.0, 3.8, 3.8, 3.4]}, {"step": "NiCp(NO)* → Ni(Cp)* + NO*", "rev-vdW-DF2": [0.05, 0.6, 7.1, 8.2, 8.9], "r²SCAN+rVV10": [0.05, 0.63, 6.7, 7.8, 8.7], "optB88-vdW": [0.06, 0.61, 6.9, 8.0, 8.8], "RPBE": [0.17, 0.66, 6.5, 7.6, 8.5], "bonds_at_the_saddle": "Ni–N 2.65 Å", "log10_prefactor": 13.4}, {"step": "NO* → N* + O*", "rev-vdW-DF2": [-2.55, 0.24, 10.4, 10.8, 11.1], "r²SCAN+rVV10": [-2.72, 0.28, 9.9, 10.4, 10.8], "optB88-vdW": [-2.67, 0.19, 10.9, 11.2, 11.5], "RPBE": [-2.45, 0.35, 9.1, 9.8, 10.2], "bonds_at_the_saddle": "N–O 1.76 Å", "log10_prefactor": 12.9}]}, {"dose": "AlH3(N(CH3)3)", "sum": "4 AlH3(N(CH3)3)(g) + Ni(Cp)* + N* + O* → NiAl3(s) + AlCp(g) + 4 N(CH3)3(g) + 7/2 H2(g) + NH3(g) + H2O(g)", "steps": [{"step": "AlH3(N(CH3)3)(g) → AlH3(N(CH3)3)*", "times": "4", "rev-vdW-DF2": [-1.94, 0.0, 4.9, 4.9, 4.9], "r²SCAN+rVV10": [-2.34, 0.0, 4.9, 4.9, 4.9], "optB88-vdW": [-1.83, 0.0, 4.9, 4.9, 4.9], "RPBE": [-1.05, 0.0, 4.9, 4.9, 4.9]}, {"step": "AlH3(N(CH3)3)* → AlH2(N(CH3)3)* + H*", "times": "4", "rev-vdW-DF2": [-0.12, 0.1, 12.4, 12.6, 12.7], "r²SCAN+rVV10": [-0.17, 0.09, 12.5, 12.7, 12.8], "optB88-vdW": [-0.08, 0.12, 12.2, 12.4, 12.5], "RPBE": [-0.11, 0.1, 12.4, 12.5, 12.6], "bonds_at_the_saddle": "Al–H 2.33 Å", "log10_prefactor": 13.4}, {"step": "AlH2(N(CH3)3)* → AlH(N(CH3)3)* + H*", "times": "4", "rev-vdW-DF2": [-0.03, 0.16, 11.9, 12.1, 12.3], "r²SCAN+rVV10": [-0.09, 0.15, 12.0, 12.3, 12.4], "optB88-vdW": [0.01, 0.19, 11.6, 11.9, 12.1], "RPBE": [-0.03, 0.16, 11.9, 12.2, 12.3], "bonds_at_the_saddle": "Al–H 2.59 Å", "log10_prefactor": 13.5}, {"step": "AlH(N(CH3)3)* → AlH* + N(CH3)3*", "times": "4", "rev-vdW-DF2": [0.06, 0.64, 7.0, 8.1, 8.9], "r²SCAN+rVV10": [0.11, 0.76, 5.7, 7.1, 8.0], "optB88-vdW": [0.04, 0.61, 7.3, 8.4, 9.1], "RPBE": [0.22, 0.49, 8.6, 9.4, 10.0], "bonds_at_the_saddle": "Al–N 3.53 Å", "log10_prefactor": 13.7}, {"step": "Ni(Cp)* → Ni* + (Cp)*", "rev-vdW-DF2": [1.39, 1.74, -5.3, -2.1, 0.1], "r²SCAN+rVV10": [1.48, 1.93, -7.4, -3.9, -1.4], "optB88-vdW": [1.47, 1.74, -5.3, -2.2, 0.0], "RPBE": [1.8, 2.07, -8.8, -5.1, -2.4], "bonds_at_the_saddle": "Ni–C 2.98 Å", "log10_prefactor": 13.1}, {"step": "N(CH3)3* → N(CH3)3(g)", "times": "4", "rev-vdW-DF2": [1.01, 1.01, 7.0, 8.6, 9.8], "r²SCAN+rVV10": [1.1, 1.1, 6.0, 7.8, 9.0], "optB88-vdW": [1.09, 1.09, 6.1, 7.9, 9.1], "RPBE": [0.15, 0.15, 13.0, 13.1, 13.1], "log10_prefactor": 17.5}, {"step": "AlH* → Al* + H*", "times": "4", "rev-vdW-DF2": [0.31, 0.59, 7.1, 8.2, 8.9], "r²SCAN+rVV10": [0.34, 0.68, 6.2, 7.4, 8.2], "optB88-vdW": [0.37, 0.63, 6.7, 7.8, 8.6], "RPBE": [0.43, 0.7, 5.9, 7.2, 8.1], "bonds_at_the_saddle": "Al–H 2.43 Å", "log10_prefactor": 13.3}, {"step": "Al* + (Cp)* → Al(Cp)*", "rev-vdW-DF2": [-1.19, 0.46, 8.4, 9.2, 9.8], "r²SCAN+rVV10": [-1.3, 0.59, 7.0, 8.1, 8.9], "optB88-vdW": [-1.3, 0.38, 9.2, 9.9, 10.4], "RPBE": [-1.91, 0.34, 9.7, 10.3, 10.8], "bonds_at_the_saddle": "Al–C 3.32 Å", "log10_prefactor": 13.3}, {"step": "Al(Cp)* → AlCp(g)", "rev-vdW-DF2": [2.35, 2.35, -7.9, -3.7, -0.9], "r²SCAN+rVV10": [2.86, 2.86, -13.4, -8.3, -4.7], "optB88-vdW": [2.29, 2.29, -7.3, -3.2, -0.4], "RPBE": [1.71, 1.71, -1.1, 1.9, 3.9], "log10_prefactor": 16.9}, {"step": "2 H* → H2*", "times": "7/2", "note": "Its top is the highest of several saddles.", "rev-vdW-DF2": [0.57, 0.78, 5.4, 6.9, 7.9], "r²SCAN+rVV10": [0.86, 0.87, 4.4, 6.1, 7.3], "optB88-vdW": [0.44, 0.78, 5.5, 7.0, 8.0], "RPBE": [0.36, 0.74, 5.8, 7.3, 8.3], "bonds_at_the_saddle": "H–H 1.26 Å", "log10_prefactor": 13.8}, {"step": "H2* → H2(g)", "times": "7/2", "rev-vdW-DF2": [0.04, 0.04, 11.8, 11.7, 11.6], "r²SCAN+rVV10": [0.04, 0.04, 11.8, 11.7, 11.6], "optB88-vdW": [0.05, 0.05, 11.6, 11.6, 11.5], "RPBE": [-0.01, 0.0, 12.3, 12.1, 11.9], "log10_prefactor": 12.0}, {"step": "H* + N* → NH*", "rev-vdW-DF2": [-0.43, 1.31, -0.5, 1.9, 3.6], "r²SCAN+rVV10": [-0.34, 1.45, -1.9, 0.7, 2.6], "optB88-vdW": [-0.49, 1.34, -0.8, 1.7, 3.4], "RPBE": [-0.57, 1.26, 0.0, 2.4, 4.0], "bonds_at_the_saddle": "N–H 1.53 Å", "log10_prefactor": 13.5}, {"step": "NH* + H* → NH2*", "rev-vdW-DF2": [0.17, 1.14, 1.5, 3.6, 5.1], "r²SCAN+rVV10": [0.35, 1.24, 0.5, 2.8, 4.3], "optB88-vdW": [0.14, 1.17, 1.2, 3.3, 4.8], "RPBE": [0.01, 1.1, 2.0, 4.0, 5.4], "bonds_at_the_saddle": "N–H 1.41 Å", "log10_prefactor": 13.6}, {"step": "NH2* + H* → NH3*", "rev-vdW-DF2": [-0.12, 1.02, 3.1, 5.0, 6.3], "r²SCAN+rVV10": [-0.07, 1.12, 2.0, 4.0, 5.5], "optB88-vdW": [-0.11, 1.03, 3.0, 4.9, 6.2], "RPBE": [-0.32, 0.94, 3.9, 5.6, 6.8], "bonds_at_the_saddle": "N–H 1.65 Å", "log10_prefactor": 13.9}, {"step": "NH3* → NH3(g)", "rev-vdW-DF2": [0.88, 0.88, 6.7, 8.1, 9.1], "r²SCAN+rVV10": [0.98, 0.98, 5.6, 7.2, 8.3], "optB88-vdW": [0.88, 0.88, 6.6, 8.0, 9.0], "RPBE": [0.48, 0.48, 10.9, 11.6, 12.0], "log10_prefactor": 15.8}, {"step": "H* + O* → OH*", "rev-vdW-DF2": [0.37, 1.26, 0.4, 2.7, 4.3], "r²SCAN+rVV10": [0.48, 1.44, -1.5, 1.1, 2.9], "optB88-vdW": [0.4, 1.28, 0.2, 2.5, 4.2], "RPBE": [0.27, 1.21, 0.9, 3.1, 4.6], "bonds_at_the_saddle": "O–H 1.40 Å", "log10_prefactor": 13.7}, {"step": "OH* + H* → H2O*", "rev-vdW-DF2": [0.48, 1.05, 2.1, 4.0, 5.4], "r²SCAN+rVV10": [0.61, 1.21, 0.4, 2.6, 4.1], "optB88-vdW": [0.51, 1.06, 1.9, 3.9, 5.2], "RPBE": [0.23, 0.91, 3.6, 5.2, 6.4], "bonds_at_the_saddle": "O–H 1.40 Å", "log10_prefactor": 13.2}, {"step": "H2O* → H2O(g)", "rev-vdW-DF2": [0.55, 0.55, 9.9, 10.8, 11.3], "r²SCAN+rVV10": [0.64, 0.64, 8.9, 9.9, 10.6], "optB88-vdW": [0.56, 0.56, 9.9, 10.7, 11.3], "RPBE": [0.2, 0.2, 13.0, 13.1, 13.1], "log10_prefactor": 15.6}, {"step": "Ni* → Ni(s)", "reaction_energy_eV": {"rev-vdW-DF2": -0.96, "r²SCAN+rVV10": -1.2, "optB88-vdW": -0.92, "RPBE": -0.87}}, {"step": "1/3 Ni(s) + Al* → 1/3 NiAl3(s)", "times": "3", "reaction_energy_eV": {"rev-vdW-DF2": -0.74, "optB88-vdW": -0.7, "RPBE": -0.86}}]}]}, "competing_reactions": {"fastest_steps_of_each_reactant_and_ligand": {"NiCp(NO)*": [{"step": "NiCp(NO)* → Ni(Cp)* + NO*", "values": "as above"}, {"step": "NiCp(NO)* → Ni(cyclo[CCHCHCHCH])(NO)* + H*", "rev-vdW-DF2": [0.67, 1.54, -2.0, 0.6, 2.4], "r²SCAN+rVV10": [0.65, 1.52, -1.8, 0.7, 2.5], "optB88-vdW": [0.72, 1.66, -3.3, -0.5, 1.4], "RPBE": [0.89, 1.88, -5.6, -2.4, -0.2], "bonds_at_the_saddle": "C–H 1.69 Å", "log10_prefactor": 14.1}, {"step": "NiCp(NO)* → NiCp(NO)(g)", "rev-vdW-DF2": [2.1, 2.1, -4.4, -0.6, 2.1], "r²SCAN+rVV10": [2.5, 2.5, -8.6, -4.1, -0.9], "optB88-vdW": [2.23, 2.23, -5.7, -1.7, 1.1], "RPBE": [0.57, 0.57, 11.9, 12.9, 13.1], "log10_prefactor": 17.9}], "AlH3(N(CH3)3)*": [{"step": "AlH3(N(CH3)3)* → AlH2(N(CH3)3)* + H*", "values": "as above"}, {"step": "AlH3(N(CH3)3)* → AlH3* + N(CH3)3*", "note": "Its top isn't a converged saddle, but is held where a learned potential's was.", "rev-vdW-DF2": [0.21, 6.3, 7.8, 8.8], "r²SCAN+rVV10": [0.3, 0.92, 5.3, 7.0, 8.1], "optB88-vdW": [0.16, 6.3, 7.8, 8.8], "RPBE": [0.38, 0.64, 8.3, 9.4, 10.2], "log10_prefactor": 15.0}, {"step": "AlH3(N(CH3)3)* → AlH3(N(CH3)3)(g)", "rev-vdW-DF2": [1.94, 1.94, -2.9, 0.6, 3.0], "r²SCAN+rVV10": [2.34, 2.34, -7.1, -2.9, 0.0], "optB88-vdW": [1.83, 1.83, -1.7, 1.6, 3.8], "RPBE": [1.05, 1.05, 6.6, 8.4, 9.6], "log10_prefactor": 17.7}], "(Cp)*": [{"step": "(Cp)* → cyclo[CCHCHCHCH]* + H*", "rev-vdW-DF2": [0.32, 1.06, 4.3, 6.1, 7.4], "r²SCAN+rVV10": [0.31, 1.13, 3.6, 5.5, 6.9], "optB88-vdW": [0.28, 1.0, 5.0, 6.7, 7.9], "RPBE": [0.35, 0.89, 6.2, 7.7, 8.7], "bonds_at_the_saddle": "C–H 1.81 Å", "log10_prefactor": 15.5}], "NO*": [{"step": "NO* → N* + O*", "values": "as above"}, {"step": "NO* → NO(g)", "rev-vdW-DF2": [2.03, 2.03, -4.4, -0.8, 1.8], "r²SCAN+rVV10": [2.14, 2.14, -5.6, -1.7, 1.0], "optB88-vdW": [2.07, 2.07, -4.8, -1.1, 1.5], "RPBE": [1.06, 1.06, 5.9, 7.8, 9.1], "log10_prefactor": 17.1}], "N(CH3)3*": [{"step": "N(CH3)3* → N(CH3)3(g)", "values": "as above"}, {"step": "N(CH3)3* → CH3N(CH2)CH3* + H*", "rev-vdW-DF2": [0.48, 1.29, 0.3, 2.4, 3.9], "r²SCAN+rVV10": [0.32, 1.23, 0.9, 2.9, 4.4], "optB88-vdW": [0.58, 1.41, -1.0, 1.4, 3.0], "RPBE": [0.74, 1.51, -2.1, 0.5, 2.3], "bonds_at_the_saddle": "C–H 1.55 Å", "log10_prefactor": 13.7}]}, "the_precursor_alone": {"about": "One dose and purge of the precursor on the clean face at 400 °C, in rev-vdW-DF2's simulation.", "gases_given_off_less_taken_up_per_nm2": {"H2(g)": 2.7, "NiCp(NO)(g)": -2.4, "N2(g)": 0.02, "HCN(g)": 0.0098, "CpH(g)": 0.0068}, "left_on_each_nm2": {"O*": 2.4, "N*": 2.3, "CCHCHCHC*": 1.4, "CCHCHCC*": 0.76, "cyclo[CCCHCHCH]*": 0.19}, "one_of_its_routes": "3/2 NiAl(s) + NiCp(NO)(g) → 1/2 Ni5Al3(s) + CCHCHCHC* + H2(g) + N* + O*", "steps": [{"step": "NiCp(NO)(g) → NiCp(NO)*", "values": "as above"}, {"step": "NiCp(NO)* → Ni(Cp)* + NO*", "values": "as above"}, {"step": "Ni(Cp)* → Ni* + (Cp)*", "values": "as above"}, {"step": "(Cp)* → cyclo[CCHCHCHCH]* + H*", "values": "as above"}, {"step": "cyclo[CCHCHCHCH]* → cyclo[CCCHCHCH]* + H*", "rev-vdW-DF2": [0.14, 0.7, 6.8, 8.0, 8.8], "r²SCAN+rVV10": [0.0, 0.71, 6.7, 7.9, 8.7], "optB88-vdW": [0.15, 0.69, 6.9, 8.0, 8.8], "RPBE": [0.01, 0.66, 7.3, 8.3, 9.1], "bonds_at_the_saddle": "C–H 1.69 Å", "log10_prefactor": 14.1}, {"step": "cyclo[CCCHCHCH]* → CCHCHCHC*", "rev-vdW-DF2": [-0.09, 0.7, 6.0, 7.2, 8.1], "r²SCAN+rVV10": [-0.18, 0.76, 5.3, 6.7, 7.6], "optB88-vdW": [-0.06, 0.7, 6.0, 7.3, 8.1], "RPBE": [-0.02, 0.78, 5.2, 6.6, 7.5], "bonds_at_the_saddle": "C–C 2.06 Å", "log10_prefactor": 13.4}, {"step": "NO* → N* + O*", "values": "as above"}, {"step": "2 H* → H2*", "values": "as above"}, {"step": "H2* → H2(g)", "values": "as above"}, {"step": "Ni* → Ni(s)", "values": "as above"}, {"step": "5/2 NiAl(s) → 1/2 Ni5Al3(s) + Al*", "times": "3/5", "reaction_energy_eV": {"rev-vdW-DF2": 1.19, "r²SCAN+rVV10": 1.42, "optB88-vdW": 1.12, "RPBE": 1.33}}, {"step": "2/3 Ni(s) + Al* → 1/3 Ni2Al3(s)", "times": "3/2", "reaction_energy_eV": {"rev-vdW-DF2": -1.22, "r²SCAN+rVV10": -1.33, "optB88-vdW": -1.2, "RPBE": -1.33}}, {"step": "5/9 Ni2Al3(s) → 2/9 Ni5Al3(s) + Al*", "times": "9/10", "reaction_energy_eV": {"rev-vdW-DF2": 0.91, "r²SCAN+rVV10": 1.05, "optB88-vdW": 0.9, "RPBE": 1.02}}]}, "by_thermodynamics": {"about": "Each reactant's most favourable overall reaction by itself or with the film, whatever its rate, among the calculated solids and this network's gases, by rev-vdW-DF2's free energy at 300 °C.", "NiCp(NO)": {"reaction": "17/3 NiAl(s) + NiCp(NO)(g) → 4/3 Ni5Al3(s) + 1/3 Al2O3(s) + AlN(s) + 15/4 C(s) + 5/4 CH4(g)", "electronic energy, and free energy at 200, 300 and 400 °C with each gas at 1 bar, in eV": {"rev-vdW-DF2": [-9.3, -8.93, -8.85, -8.76], "r²SCAN+rVV10": [-9.83, -9.46, -9.38, -9.3], "optB88-vdW": [-9.89, -9.52, -9.44, -9.35], "RPBE": [-7.26, -6.89, -6.81, -6.72]}, "agreement": "The functionals agree on the sign at 300 °C, where they differ by up to 2.63 eV, or 31% of its mean size."}, "AlH3(N(CH3)3)": {"reaction": "AlH3(N(CH3)3)(g) → AlN(s) + 3 CH4(g)", "electronic energy, and free energy at 200, 300 and 400 °C with each gas at 1 bar, in eV": {"rev-vdW-DF2": [-4.87, -5.97, -6.21, -6.44], "r²SCAN+rVV10": [-5.29, -6.39, -6.63, -6.86], "optB88-vdW": [-4.94, -6.04, -6.27, -6.5], "RPBE": [-4.98, -6.09, -6.32, -6.55]}, "agreement": "The functionals agree on the sign at 300 °C, where they differ by up to 0.42 eV, or 7% of its mean size."}}, "decomposition_in_the_gas": {"method": "Single points in Gaussian bases in our DFT code, on PBE0-D3(BJ) structures, for the single steps that a search with the learned potential OrbMol-v2 found likeliest. Saddles have transition-state theory's rates, and bonds that break without one a ceiling, from rejoining at every collision. The rates are for 10 Pa of the vapour in 100 Pa of N2, and are forward ones alone, so less is lost where the products rejoin. Surfaces, chains and routes of several steps aren't counted, and can be far faster. Against 5 measured rates of silanes' and aluminium alkyls' eliminations at high pressure, the rates were off by a mean factor of 18.1 in ωB97M-V, 19.8 in PBE0-D3(BJ) and 86.0 in r²SCAN-D4. As free-energy barriers, in ωB97M-V, 8 differences between them of over 0.2 eV (0.68 on average) were 29% off, and 100% had the right sign. So ωB97M-V missed our pass mark (tenfold, with differences under 50% off and 85% right in sign). No transition metal's rate was checked, nor the slowing at low pressure. These rates aren't in the simulation.", "NiCp(NO)": {"fastest_at_400_°C": "NiCp(NO) → NiCp + NO", "doubts": ["Some of these results are doubtful; see the notes after them."], "log10 of a ceiling on the calculated channels' forward rate per second at 200, 300 and 400 °C": {"ωB97M-V": [-5.5, -1.3, 1.3], "PBE0-D3(BJ)": [-10.2, -5.0, -1.4], "r²SCAN-D4": [-22.2, -14.8, -9.7], "ωB97M(2)": [-17.9, -11.3, -6.7], "CCSD(T)": [-17.3, -10.8, -6.3]}, "notes_on_the_results": {"doubts": ["ωB97M-V's energy of NiCp(NO) → NiCp + NO is 108 kJ/mol below CCSD(T)'s 351 (both electronic), so the main value is unsure."]}}, "AlH3(N(CH3)3)": {"fastest_at_400_°C": "AlH3(N(CH3)3) → AlH3 + N(CH3)3", "log10 of a ceiling on the calculated channels' forward rate per second at 200, 300 and 400 °C": {"ωB97M-V": [2.3, 4.2, 5.3], "PBE0-D3(BJ)": [2.3, 4.2, 5.3], "r²SCAN-D4": [2.0, 4.1, 5.2], "ωB97M(2)": [2.2, 4.2, 5.3], "CCSD(T)": [2.1, 4.1, 5.3]}}}}, "simulated_growth": {"about": "Simulated every 25 °C. Growth is the metal's atoms a nm² in the last cycle, and counts from 0.15. It's unlimited, as in chemical vapour deposition, if it's over 30 or if a dose of the precursor by itself still deposits over a quarter as much after 200 to 1,900 s of it, on the shared steps, which lack any traps or routes that this cycle's add. That deposit may then still be changing, by tenfold or more. What one reactant deposits otherwise is named at about that share, and etching is a net loss of the metal. Such rates assume an endless supply of gas. Self-limited growth needn't be saturated, since the cycle may clear the residues that stop a reactant by itself. A window is where growth is self-limited, the metal's share of the deposit is within 9 at.% of the film's, the precursor doesn't go on depositing with its residues, and no foreign solid is named. One is named only if it's favoured at the end of every dose (in unlimited growth, of the precursor's), among the elements and the incomplete set of compounds, nearly all binary, that were calculated. The face also has to hold over one atom a nm² of each of its foreign elements, even if only in whole ligands, so a solid may be favoured within a window too. Of several, the one that gains most for each of its atoms is named, though another may be more stable. All four functionals put every checked deposition from a halide, a carbonyl or RuO4 too far uphill, by about half of its enthalpy's mean size, so a lack of growth, or etching, may be false even where they agree.", "doubt": "The precursor's carbon has no sink in the model's main runs, so any that stays shuts the face, and limits the growth by assumption. A lack of deposition by the precursor alone, or a window's upper end, is therefore no sign that it's stable. In the other limit, if its carbon can also become graphite with no barrier, which may be too easy, the precursor alone still stops up to 650 °C in rev-vdW-DF2. Other residues, or fragments that don't reach bare C, can still shut the face, so that is no sign of stability either. Near or below the simulated amounts of O*, DFT's layers rebuild the face or react, so their saturation is unsure, and a real face may go on reacting.", "rev-vdW-DF2": {"outcomes": {"50 to 100 °C": "the cycles deposit an excess of the co-reactant's metal, with solid AlN favoured; the co-reactant by itself, from the clean face, goes on depositing its own metal", "125 to 300 °C": "the cycles deposit an excess of the co-reactant's metal, with solid Al2O3 favoured; the co-reactant by itself, from the clean face, goes on depositing its own metal", "325 to 575 °C": "the cycles deposit an excess of the co-reactant's metal, off the film's composition, with solid Al2O3 favoured; the co-reactant by itself, from the clean face, goes on depositing its own metal", "600 to 625 °C": "the cycles deposit an excess of the co-reactant's metal, off the film's composition, with solid Al2O3 favoured; a dose converts or removes nearly all of the main solid within reach, so the amounts may depend on that assumed depth; the co-reactant by itself, from the clean face, goes on depositing its own metal", "650 °C": "the cycles deposit an excess of the co-reactant's metal, off the film's composition; a dose converts or removes nearly all of the main solid within reach, so the amounts may depend on that assumed depth; the co-reactant by itself, from the clean face, goes on depositing its own metal"}, "°C": [100, 150, 200, 250, 300, 350, 400], "Ni in a cycle": [0, 0, 0, 0.019, 0.14, 0.53, 1.2], "Al in a cycle": [1300000, 8500000, 13000000, 12000000, 12000000, 11000000, 11000000], "Ni from the precursor alone, with no sink for its carbon": [0, 0, 0, 0, 0.024, 0, 0], "Ni from the precursor alone, if its residues can form solids, and its carbon graphite, with no barrier": [0, 0, 0, 0, 0.024, 0, 0.023], "atoms from AlH3(N(CH3)3) alone, in one dose after a long exposure of the clean face": [1400000, 14000000, 13000000, 12000000, 12000000, 11000000, 11000000], "C left in broken ligands by its first dose": [0, 0, 0, 0.023, 0.61, 6.8, 12]}, "r²SCAN+rVV10": {"outcomes": {"50 to 75 °C": "no growth of NiAl, with solid AlN favoured", "100 °C": "no growth of NiAl, with solid AlN favoured; the co-reactant by itself, from the clean face, goes on depositing its own metal", "125 to 300 °C": "the cycles deposit an excess of the co-reactant's metal, with solid AlN favoured; the co-reactant by itself, from the clean face, goes on depositing its own metal", "325 to 400 °C": "the cycles deposit an excess of the co-reactant's metal, with solid Al2O3 favoured; the co-reactant by itself, from the clean face, goes on depositing its own metal", "425 to 450 °C": "the equations couldn't be integrated", "475 to 625 °C": "the cycles deposit an excess of the co-reactant's metal, off the film's composition, with solid Al2O3 favoured; the co-reactant by itself, from the clean face, goes on depositing its own metal", "650 °C": "the cycles deposit an excess of the co-reactant's metal, off the film's composition, with solid C favoured; the co-reactant by itself, from the clean face, goes on depositing its own metal"}, "°C": [100, 150, 200, 250, 300, 350, 400], "Ni in a cycle": [0, 0, 0, 0, 0.044, 0, 0.016], "Al in a cycle": [0.2, 8.6, 300, 5100, 42000, 690000, 3800000], "Ni from the precursor alone, with no sink for its carbon": [0, 0, 0, 0, 0.017, 0, 0], "Ni from the precursor alone, if its residues can form solids, and its carbon graphite, with no barrier": [0, 0, 0, 0, 0.017, 0, 0.018], "atoms from AlH3(N(CH3)3) alone, in one dose after a long exposure of the clean face": [0.6, 18, 510, 8900, 95000, 690000, 3800000], "still_changing_in_the_last_cycle": "100 and 300 to 325 °C", "C left in broken ligands by its first dose": [0, 0, 0, 0, 0.11, 1.9, 11], "at_100_°C_where_the_cycles_give_no_growth": {"left_on_each_nm2": {"Al*": 13, "Al(N(CH3)3)*": 2.7, "O*": 2.2, "Ni(Cp)*": 2.2}}}, "optB88-vdW": {"outcomes": {"50 to 125 °C": "the cycles deposit an excess of the co-reactant's metal, with solid AlN favoured; the co-reactant by itself, from the clean face, goes on depositing its own metal", "150 to 325 °C": "the cycles deposit an excess of the co-reactant's metal, with solid Al2O3 favoured; the co-reactant by itself, from the clean face, goes on depositing its own metal", "350 to 550 °C": "the cycles deposit an excess of the co-reactant's metal, off the film's composition, with solid Al2O3 favoured; the co-reactant by itself, from the clean face, goes on depositing its own metal", "575 to 650 °C": "the cycles deposit an excess of the co-reactant's metal, off the film's composition, with solid Al2O3 favoured; a dose converts or removes nearly all of the main solid within reach, so the amounts may depend on that assumed depth; the co-reactant by itself, from the clean face, goes on depositing its own metal"}, "°C": [100, 150, 200, 250, 300, 350, 400], "Ni in a cycle": [0, 0, 0, 0.016, 0.043, 0.15, 0.47], "Al in a cycle": [190000, 1400000, 5700000, 11000000, 12000000, 11000000, 11000000], "Ni from the precursor alone, with no sink for its carbon": [0, 0, 0, 0, 0.029, 0, 0.0058], "Ni from the precursor alone, if its residues can form solids, and its carbon graphite, with no barrier": [0, 0, 0, 0, 0.029, 0, 0.0092], "atoms from AlH3(N(CH3)3) alone, in one dose after a long exposure of the clean face": [1000000, 8300000, 13000000, 12000000, 12000000, 11000000, 11000000], "still_changing_in_the_last_cycle": "50 and 275 to 300 °C", "C left in broken ligands by its first dose": [0, 0, 0, 0.02, 0.53, 6.2, 12]}, "RPBE": {"outcomes": {"50 °C": "the cycles deposit an excess of the co-reactant's metal, with solid AlN favoured; the co-reactant by itself, from the clean face, goes on depositing its own metal", "75 to 225 °C": "the cycles deposit an excess of the co-reactant's metal, with solid Al2O3 favoured; the co-reactant by itself, from the clean face, goes on depositing its own metal", "250 to 375 °C": "the cycles deposit an excess of the co-reactant's metal; the co-reactant by itself, from the clean face, goes on depositing its own metal", "400 to 650 °C": "the cycles deposit an excess of the co-reactant's metal, off the film's composition; the co-reactant by itself, from the clean face, goes on depositing its own metal"}, "°C": [100, 150, 200, 250, 300, 350, 400], "Ni in a cycle": [0, 0, 0, 0, 0, 0.026, 0.3], "Al in a cycle": [460000, 3700000, 12000000, 12000000, 12000000, 11000000, 11000000], "Ni from the precursor alone, with no sink for its carbon": [0, 0, 0, 0, 0, 0.013, 0.014], "Ni from the precursor alone, if its residues can form solids, and its carbon graphite, with no barrier": [0, 0, 0, 0, 0, 0.013, 0.017], "atoms from AlH3(N(CH3)3) alone, in one dose after a long exposure of the clean face": [460000, 3700000, 12000000, 12000000, 12000000, 11000000, 11000000], "C left in broken ligands by its first dose": [0, 0, 0, 0, 0, 0.025, 0.37]}, "rev-vdW-DF2, if every adsorbate crowds every other": {"50 to 150 °C": "the cycles deposit an excess of the co-reactant's metal, with solid AlN favoured; the co-reactant by itself, from the clean face, goes on depositing its own metal", "175 to 275 °C": "the cycles deposit an excess of the co-reactant's metal, with solid Al2O3 favoured; the co-reactant by itself, from the clean face, goes on depositing its own metal", "300 °C": "the cycles deposit an excess of the co-reactant's metal; the co-reactant by itself, from the clean face, goes on depositing its own metal", "325 to 400 °C": "the cycles deposit an excess of the co-reactant's metal, with solid Al2O3 favoured; the co-reactant by itself, from the clean face, goes on depositing its own metal", "425 to 650 °C": "the cycles deposit an excess of the co-reactant's metal, off the film's composition, with solid Al2O3 favoured; the co-reactant by itself, from the clean face, goes on depositing its own metal"}}, "one_simulated_cycle": {"about": "Cycle 75 of rev-vdW-DF2's simulation at 325 °C, on each nm². Only the largest amounts are given.", "doses": [{"dose": "NiCp(NO)", "gases_given_off_less_taken_up": {"N(CH3)3(g)": 0.31, "NiCp(NO)(g)": -0.3, "H2(g)": 0.019}, "left_after_its_purge": {"Al*": 13, "O*": 10, "Ni(Cp)*": 0.44, "N*": 0.3, "Al(Cp)*": 0.14, "Al(N(CH3)3)*": 0.1}, "change_in_solids": {"Al(s)": -0.11, "NiAl3(s)": 0.098}}, {"dose": "AlH3(N(CH3)3)", "gases_given_off_less_taken_up": {"H2(g)": 17000000, "AlH3(N(CH3)3)(g)": -11000000, "N(CH3)3(g)": 11000000, "NH3(g)": 0.3, "H2O(g)": 0.3, "AlCp(g)": 0.29}, "left_after_its_purge": {"Al*": 13, "O*": 9.8, "Al(N(CH3)3)*": 0.41, "Ni(Cp)*": 0.26}, "change_in_solids": {"Al(s)": 11000000, "NiAl3(s)": 0.15}}]}, "simulated_window_up_to_400_°C": {"rev-vdW-DF2": "none", "r²SCAN+rVV10": "none", "optB88-vdW": "none", "RPBE": "none", "agreement": "No functional has one.", "rev-vdW-DF2, if every adsorbate crowds every other": "none"}}